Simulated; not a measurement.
{"formula": "Br3Cl", "space_group": "P-1", "property": "relaxed structure and formation energy", "method": {"name": "r²SCAN+rVV10", "program": "dft", "known_error": "On crystals of molecules or chains in our tests, it missed measured formation enthalpies by 0.07 eV per atom and volumes by 3% on average. Its competing phases and elements may have used any of our builds. Put on one zero, their energies agreed within 0.13 meV per atom in nine of ten, but about one magnetic run in fifty ended in another state."}, "notes": ["The hull is built from a list of measured and predicted phases of these elements, in the same method. Most of those were relaxed by a learned potential and then loosely by DFT, which in a few left the potential's cell as it was.", "The cohesive energy is relative to free atoms, and not to free molecules.", "A label such as Br1 counts that element's sites, in the structure's order.", "The formation energy is relative to solid Br₂ and Cl₂ molecules.", "Our list of phases has no other structure of this formula, so none was compared.", "In a crystal of molecules, the gap in r²SCAN+rVV10 was typically 35 to 45% narrower than by G₀W₀ in our tests."], "caution": "Some of these results are doubtful; see the notes after them.", "structure": {"cell": {"a": 5.62, "b": 5.51, "c": 8.558, "alpha": 100.82, "beta": 91.3, "gamma": 101.07}, "sites": [["Br", "2i", 0.1191, 0.2823, 0.2795], ["Br", "2i", 0.2155, 0.3239, 0.5987], ["Br", "2i", 0.3717, -0.0087, 0.2012], ["Cl", "2i", 0.3061, 0.3472, 0.8612]], "relaxed_in": "r²SCAN+rVV10", "before_relaxation": {"source": "a calculated one from the Open Quantum Materials Database", "space_group": "P-1", "cell": {"a": 5.949, "b": 6.313, "c": 9.11, "alpha": 98.72, "beta": 98.49, "gamma": 94.28}, "sites": [["Br", "2i", 0.1081, 0.2875, 0.2956], ["Br", "2i", 0.2375, 0.2958, 0.5818], ["Br", "2i", 0.3545, 0.0091, 0.2166], ["Cl", "2i", 0.3761, 0.2799, 0.8391]]}}, "values": {"formation_energy_eV_per_atom": -0.049, "energy_above_hull_meV_per_atom": 20, "cohesive_energy_eV_per_atom": 1.49, "band_gap_eV": 2.0, "gap_is_direct": false, "least_direct_gap_eV": 2.11, "density_g_per_cm3": 3.58, "volume_Å3_per_atom": 31.87, "magnetic_order": "none", "dimensions_of_bonding": 0, "is_polar": false, "nearest_neighbours_Å": {"Br–Cl": 2.27, "Br–Br": 2.36}, "neighbours": {"Br1": "2 Br at 2.36 and 2.73 Å (95° apart)", "Br2": "1 Cl at 2.27 Å and 1 Br at 2.73 Å (Cl–Br–Br 178°)", "Br3": "1 Br at 2.36 Å", "Cl": "1 Br at 2.27 Å"}, "lowest_mixture_of_other_formulas": [{"formula": "Br2Cl", "space_group": "P-1", "share_of_atoms": 0.75, "formation_energy_eV_per_atom": -0.093, "structure_is_from": "our own calculations"}, {"formula": "Br2", "share_of_atoms": 0.25}], "energy_above_that_mixture_meV_per_atom": 20}, "notes_on_the_results": {"notes": ["DFT reaches this structure both by itself and after a learned potential has taken the relaxation's first steps. No distortion of lower symmetry was looked for, except any that an order of spins or orbitals brings, so the crystal may be unstable against one.", "The crystal's relaxation moved far from the starting structure.", "The strongest bonds, judged by their lengths, form separate Br₃Cl groups, and the shortest contact between those is Br–Cl at 2.83 Å.", "No moments survive from a start with parallel spins.", "The band gap is indirect, from a point near k = (0.5, −0.5, 0.25) to a point near k = (0.2, −0.31, 0.41). The least direct gap lies at the zone-boundary point k = (0.5, −0.5, 0.5). Here k is in the reciprocal axes of the conventional cell."]}, "run_times": {"relaxation_and_ground_state": ["The learned potential PET-MAD, first guess at the structure, which DFT may not use (8 atoms): 13 s on 4 vCPUs (AMD EPYC).", "r²SCAN+rVV10 single point, 2 runs (8 atoms, spin-polarised): 17 s (40 k-points) and 19 s (36 k-points) on 4 vCPUs (Intel Xeon).", "r²SCAN+rVV10 relaxation, 5 runs (8 atoms): from 6 s (24 k-points, 2 steps) to 35 s (40 k-points, 14 steps) on 16 vCPUs (Intel Xeon), summing to 72 s.", "r²SCAN+rVV10 single point with band energies, 2 runs (8 atoms, 40 k-points): 7 s (bands at 146 k-points) and 11 s (bands at 74 k-points) on 16 vCPUs (Intel Xeon).", "r²SCAN+rVV10 single point with band energies (8 atoms, 40 k-points, bands at 30 k-points): 17 s on 4 vCPUs (Intel Xeon).", "Together these used 28 vCPU-minutes."]}}